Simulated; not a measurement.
{"formula": "Sc2PtAuGe2", "space_group": "P3m1", "property": "plasma frequency and Fermi velocity", "method": {"name": "r²SCAN", "program": "The DFT code and BoltzTraP2 26.3.1", "known_error": "In our tests on 28 metals, its plasma frequencies missed the measured ones by 13% in the median and were mostly too high, most of all in the magnets Fe and FeSn, at 1.7 and 2.6 times the measured."}, "notes": ["BoltzTraP2 interpolated the bands from 619 irreducible k-points. The sums over the Fermi surface are at 300 K, without spin–orbit coupling. The plasma frequency is Drude's, unscreened. All electrons are taken to have one mean free path λ, which isn't calculated. Correlations that make electrons heavier are left out."], "values": {"plasma_frequency_eV": 3.77, "rms_fermi_velocity_1e5_m_per_s": 5.88, "resistivity_times_mean_free_path_1e-16_ohm_m2": 21.2, "lowest_plasma_frequency_eV": 3.36, "highest_plasma_frequency_eV": 3.97, "resistivity_times_mean_free_path_along_best_axis_1e-16_ohm_m2": 19.3, "resistivity_times_mean_free_path_along_worst_axis_1e-16_ohm_m2": 26.2}, "structure": {"cell": {"a": 4.28, "c": 6.838}, "sites": [["Sc", "1a", 0, 0, 0], ["Sc", "1a", 0, 0, 0.4824], ["Pt", "1b", "1/3", "2/3", 0.189], ["Au", "1c", "2/3", "1/3", 0.6895], ["Ge", "1b", "1/3", "2/3", 0.7967], ["Ge", "1c", "2/3", "1/3", 0.2763]], "relaxed_in": "r²SCAN", "starting_structure": "a calculated one from the Open Quantum Materials Database"}, "ground_state": {"method": "r²SCAN", "program": "dft", "energy_above_hull_meV_per_atom": 2, "magnetic_order": "none"}, "notes_on_the_results": {"notes": ["The plasma frequency is 3.97 eV in the ab plane and 3.36 along c, with a root mean square of 3.77. On their own k-mesh, these sums have 0.29 states per eV and atom at the Fermi level.", "The resistivity times λ is 19.3 × 10⁻¹⁶ Ω m² in the ab plane and 26.2 along c, with a harmonic mean of 21.2."]}, "run_times": {"this_property": ["r²SCAN single point with band energies, 2 runs (6 atoms, 450 k-points): 18 s (bands at 94 k-points) and 36 s (bands at 238 k-points) on 4 vCPUs (AMD EPYC).", "r²SCAN single point with band energies, 3 runs (6 atoms, 450 k-points): from 14 s to 16 s (both of those: bands at 320 k-points) on 16 vCPUs (AMD EPYC), summing to 45 s.", "BoltzTraP2, band interpolation and Boltzmann transport, 3 runs (6 atoms, 5 bands): from 7 s (94 irreducible k-points) to 9 s (619 irreducible k-points) on 4 vCPUs (AMD EPYC), summing to 25 s.", "Together these used 17 vCPU-minutes."]}}